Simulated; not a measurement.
{"fragment": "C2H5", "formula": "C2H5", "covered_by": "(CH3)3CN*, 5 in the cell, or 2.9 a nm²", "face": "Mo(110)", "about": "Part of a network of reactions for the thermal atomic layer deposition of Mo on itself. The slab was cut from the crystal at rev-vdW-DF2's lattice (a = 3.149 Å), and is 6.7 Å thick, with its lowest 50% of atoms held. In rev-vdW-DF2's tests of this slab with Cl, CO and an adatom, a finer k-mesh than the energies' moved an energy of adsorption by up to 0.03 eV (1.5%), a wider cell (where the site was the same) by 0.02 eV (0.8%), and more held layers by 0.02 eV (0.9%), where the percentages are of those energies' mean size. ", "method": "Plane-wave PAW DFT in our DFT code. rev-vdW-DF2 made the structures and vibrations, from starts that learned potentials proposed, and r²SCAN+rVV10, optB88-vdW and RPBE are single points on those structures. optB88-vdW is close kin to rev-vdW-DF2, so their agreement shows little. RPBE has no dispersion, so it binds large fragments too weakly, to the slab and to each other. A star marks what is adsorbed. Energies are electronic, with no zero-point energy unless they say so. PET-MAD ran with D3 dispersion. The slab is Mo100, with its lowest 50 atoms held, in a cell of 1.75 nm² by 25 Å, with a dipole correction. Its k-mesh is 2×2 shifted for structures and 3×3 for energies, which are extrapolated from a Gaussian smearing of 0.2 eV. Each energy had a search for lower electronic states. rev-vdW-DF2's also tested for a magnet, and the other methods have spin only where it found one. In a bond or a structure the slab's atoms are marked (s) and the layer's (l), and z is from the slab's highest atom under the layer alone. Atoms count as bonded within 1.22 times the sum of their covalent radii plus 0.1 Å, and hollows of different stacking aren't told apart. Wavenumbers are with the slab held still, so by the reduced mass the stretch of a bond to one of its atoms is too low, by up to about half where that atom is much the lighter. The layer is held still too, so the stretch of a heavy atom's bond to one of its light atoms can be several times too low. The layer's copies are spectators, and whatever the equation names is added to them. Every structure has that same count, which stay whole on the slab but are arranged anew, and its energy is taken against the layer alone, as its own search arranged it, which needn't be the lowest way. What is added can squeeze the spectators into the rest of a small cell, which can cost more than on a wide face at this coverage. Only a metal atom that is added, bare or in a complex, may bond to spectators, and not if one of its ligands is their like. Any other bond to one counts as another species, and so as another step. Whether such a layer would form, or last at a process's temperature, isn't tested here.", "the_layer_alone_in_rev-vdW-DF2": {"copies_by_their_bonds": {"N to 3 Mo": 5}}, "known_errors": ["Against 9 binding energies of H, O and small molecules on Ru, Rh and Ir, derived from measurements, the mean absolute error was 0.33 eV (29% of the mean size) in rev-vdW-DF2, 0.49 (43%) in r²SCAN+rVV10, 0.33 (29%) in optB88-vdW and 0.29 (25%) in RPBE. In rev-vdW-DF2, all of them were too strong. RPBE's error is mostly that of NH₃ and two alkanes, which it binds too weakly or not at all. In rev-vdW-DF2, 7 differences between them of over 0.2 eV (0.61 on average) were 25% off, and 100% had the right sign. So rev-vdW-DF2 missed our pass mark (0.2 eV and 25%, with differences under 50% off and 85% right in sign). Trends between faces are barely tested. No measured case had a halogen, a precursor or a large ligand, or was on Mo or a compound.", "That check is of clean faces. Among spectators only two values were checked, water's binding among O on Ru and CO's barrier to burning among O on Rh (with 0.44 of a layer, against the measured 0.5), and the mean absolute error was 0.18 eV (20% of the mean size) in rev-vdW-DF2, 0.33 (37%) in r²SCAN+rVV10, 0.18 (21%) in optB88-vdW and 0.27 (30%) in RPBE. These are too few for a pass.", "A lower arrangement may exist. A fragment that is no step's reactant has seldom had such a start.", "Of 161 random states and tops on covered faces, a search twice as long from another seed found one lower by over 0.1 eV for 29 (18%), by 1.12 eV at most, and only a higher one for 25. It found one for 1 of the 2 that had none.", "In 14 random cases with no spin in the narrower cells, VASP's r²SCAN+rVV10 gave the saddles' heights over their two ends within 0.008 eV of this program's on average (1.0% of their mean size), and 0.04 eV at worst."], "search": "The learned potential PET-MAD relaxed 73 starts, and then 32 changes to the lowest. Some were set aside, as a spectator broke up (5 starts); it broke up (1 start). Another learned potential relaxed the lowest again. DFT relaxed 4 of the proposed structures.", "reaction": "2 CH4(g) → C2H5* + 1.5 H2(g)", "its_energy_eV": {"covered": {"rev-vdW-DF2": 0.71, "r²SCAN+rVV10": 0.68, "optB88-vdW": 0.76, "RPBE": 2.09, "range": "1.41 eV, 133% of their mean size (0.08 eV without RPBE)", "signs": "agree"}, "clean": {"rev-vdW-DF2": 0.4, "r²SCAN+rVV10": 0.38, "optB88-vdW": 0.49, "RPBE": 1.32}}, "rise_from_the_clean_face_eV": {"rev-vdW-DF2": 0.31, "r²SCAN+rVV10": 0.3, "optB88-vdW": 0.27, "RPBE": 0.76, "range": "0.49 eV, 120% of their mean size (0.04 eV without RPBE)", "signs": "agree"}, "in_rev-vdW-DF2": {"bonded": "C to 3 Mo; H to 1 Mo (×2); C to 1 Mo", "bonded_on_the_clean_face": "C to 3 Mo; H to 1 Mo (×3); C to 1 Mo", "bonds_to_the_slab_Å": {"C1–Mo(s)": [2.26, 2.46, 2.53], "H3–Mo(s)": [2.15], "C4–Mo(s)": [2.57], "H7–Mo(s)": [2.1]}, "own_bonds_Å": {"C1–H2": 1.13, "C1–H3": 1.13, "C1–C4": 1.52, "C4–H5": 1.1, "C4–H6": 1.1, "C4–H7": 1.15}, "bader_charge_e": -0.52, "bader_charges_e": {"C1": -0.42, "H2": -0.03, "H3": -0.03, "C4": -0.03, "H5": 0.02, "H6": 0.03, "H7": -0.05}, "work_function_eV": {"the_layer_alone": 3.5, "with_it": 3.34}, "wavenumbers_cm-1": "158 179 229 238 289 410 626 923 953 1007 1138 1165 1275 1314 1381 1496 2376 2588 2626 2961 3023", "to_the_nearest_spectators_Å": ["H3–H(l) 2.15", "H6–H(l) 2.16", "H7–H(l) 2.19"], "structure_Å": "C1 0.00 0.00 1.70; H2 1.02 0.38 2.00; H3 0.05 -1.10 1.95; C4 -1.08 0.66 2.54; H5 -1.73 -0.08 3.04; H6 -0.67 1.36 3.28; H7 -1.82 1.31 1.94; Mo(s) 1.58 0.86 -0.08; Mo(s) -1.18 0.88 -0.02; Mo(s) -0.23 -1.67 -0.10; H(l) 1.64 -2.13 2.98; H(l) 0.09 3.31 2.75; H(l) -2.88 2.65 3.31"}, "notes": ["Some of the clean face's values are from a cell of another width."], "run_times": ["a search for a fragment's layers with the learned potential PET-MAD (226 atoms): 4,236 s on 16 vCPUs (AMD EPYC).", "anneals by molecular dynamics, and relaxations with a learned potential, and not DFT (170 atoms): 142 s on one shared H100.", "relaxations with a learned potential, and not DFT, 2 runs (170 to 177 atoms): 2 to 3 s each on one shared H100.", "rev-vdW-DF2 relaxation of a slab in our DFT code, 8 runs (170 to 177 atoms): 218 to 563 s each on 16 vCPUs (AMD EPYC, Intel Xeon).", "a run of our DFT code that needed more memory, 2 runs (170 to 177 atoms): 297 to 343 s each on 16 vCPUs (AMD EPYC).", "rev-vdW-DF2 single point on a slab in our DFT code, with a search for lower electronic states, 2 runs (170 to 177 atoms): 303 to 391 s each on 32 vCPUs (AMD EPYC).", "a search for a fragment's poses with the learned potential PET-MAD (107 atoms): 189 s on 16 vCPUs (AMD EPYC).", "a search for a fragment's poses among spectators with the learned potential PET-MAD (177 atoms): 853 s on 16 vCPUs (AMD EPYC).", "r²SCAN+rVV10 single point on a slab in our DFT code, with a search for lower electronic states, 2 runs (170 to 177 atoms): 345 to 383 s each on 16 vCPUs (AMD EPYC).", "optB88-vdW single point on a slab in our DFT code, with a search for lower electronic states, 2 runs (170 to 177 atoms): 108 to 157 s each on 16 vCPUs (AMD EPYC).", "RPBE single point on a slab in our DFT code, with a search for lower electronic states, 2 runs (170 to 177 atoms): 95 to 105 s each on 16 vCPUs (AMD EPYC).", "rev-vdW-DF2 single point on a slab in our DFT code, with a search for lower electronic states (170 atoms): 82 s on 16 vCPUs (AMD EPYC).", "rev-vdW-DF2 force constants of an adsorbate by finite differences in our DFT code, 2 runs (177 atoms): 691 to 1,431 s each on 16 vCPUs (AMD EPYC, Intel Xeon)."]}